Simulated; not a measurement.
{"formula": "SrNi2", "space_group": "C2/m", "property": "electric field gradients and quadrupole couplings", "method": {"name": "r²SCAN", "program": "our DFT code", "known_error": "In our tests on 74 crystals, 83 quadrupole couplings of various elements lay typically 10% from the measured ones, and within 25% four times in five, though small ones can be far off."}, "notes": ["The gradients are for atoms at rest. Vzz is the tensor's principal value of largest size. A coupling is the size of eQVzz/h, for the isotope's tabulated quadrupole moment Q (Stone, IAEA, INDC(NDS)-0833, 2021). A site's number counts its element's sites in the structure's order."], "caution": "Some of these results are doubtful; see the notes after them.", "values": {"sites": {"Sr": {"Vzz_1e21_V_per_m2": -8.91, "asymmetry": 0.7, "isotope": "87Sr", "quadrupole_coupling_size_MHz": 65.7, "highest_NQR_line_MHz": 10.5}, "Ni1": {"Vzz_1e21_V_per_m2": -1.28, "asymmetry": 0.95, "Vzz_axis": "at 87° to its shortest bond (to Ni)", "isotope": "61Ni", "quadrupole_coupling_size_MHz": 5.02, "highest_NQR_line_MHz": 2.86}, "Ni2": {"Vzz_1e21_V_per_m2": 2.5, "asymmetry": 0.92, "Vzz_axis": "along b", "isotope": "61Ni", "quadrupole_coupling_size_MHz": 9.79, "highest_NQR_line_MHz": 5.55}}}, "structure": {"cell": {"a": 10.857, "b": 4.025, "c": 5.776, "beta": 113.47}, "sites": [["Sr", "4i", 0.1079, 0, 0.3023], ["Ni", "4i", 0.213, 0, 0.8949], ["Ni", "4i", 0.398, 0, 0.3]], "relaxed_in": "r²SCAN", "starting_structure": "a calculated one from the Alexandria database"}, "ground_state": {"method": "r²SCAN", "program": "our DFT code", "energy_above_hull_meV_per_atom": 105, "magnetic_order": "none"}, "notes_on_the_results": {"notes": ["By Löwdin's projections, Ni1's d orbitals hold 8.89 electrons, and dxy + dx²−y² − (dxz + dyz)/2 − dz² is −0.22, with z along the axis of Vzz; Ni2's d orbitals hold 8.91 electrons, and dxy + dx²−y² − (dxz + dyz)/2 − dz² is +0.07, with z along the axis of Vzz. These counts move charge from anions to cations, so they compare only between sites with like neighbours, and to about 0.03 electron. A positive imbalance makes Vzz more positive, but uneven p orbitals, which aren't counted, often outweigh it.", "The gradient at Ni1 and Ni2 is less sure than the known error says. In our repeats of gradients over 0.3 × 10²¹ V/m² that passed our other checks, our DFT code's and VASP's sizes differed by over a quarter at 17 of 48 sites of Ni and 12 of 44 of Ir, against 4% of all others.", "At Sr, a coarser mesh of k-points may change the gradient by up to a quarter, or by 0.04 × 10²¹ V/m² where it is small.", "Where the asymmetry is near 1, Vzz's sign and axis say little."]}, "run_times": {"this_property": ["Our DFT code, r²SCAN single point with electric field gradients, 2 runs (6 atoms): 13 s (1,760 k-points) and 21 s (3,360 k-points) on 16 vCPUs (AMD EPYC).", "Our DFT code, r²SCAN single point (6 atoms, 768 k-points): 40 s on 4 vCPUs (Intel Xeon).", "Together these used 12 vCPU-minutes."]}}